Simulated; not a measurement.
{"formula": "CuAlS2", "space_group": "P-4m2", "property": "point defect", "of": {"defect": "Cu vacancy"}, "method": {"name": "r²SCAN supercell at one k-point, searched from several starting structures in PBEsol, corrected for its size, and set against HSE06's band edges", "program": "VASP 6.6.1, with our DFT code for the band edges and the permittivity, and pydefect 0.10.1 for the correction"}, "notes": ["Charges from +1 to −1 were calculated, in a supercell of 48 atoms whose images lie 9.9 Å apart. There, at one mean-value k-point, away from Γ, VASP relaxed six defect structures with PBEsol, and then, with r²SCAN, the best at each charge that the defect held. A relaxation stops, often at its first step in the second functional, once it is predicted to gain under 4 meV more in the first or 8 meV in the second, and that gain is counted. One that runs out of steps may have up to 50 meV left. The size correction (after Kumagai and Oba) uses a static permittivity of 7.7 to 8.2 by axis.", "The remaining notes are on the crystal's structure and ground state.", "r²SCAN puts Cu's and Ag's filled d levels too high, so such a compound's gap is typically 0.6 to 1.1 eV too narrow, and can close."], "caution": "Some of these results are doubtful; see the notes after them.", "values": {"host_band_gap_eV": 2.76, "stable_charges": [0, -1], "transition_levels": [{"charges": "0/-1", "above_valence_band_eV": 0.23, "below_conduction_band_eV": 2.53, "kind": "shallow acceptor"}], "formation_energy_with_fermi_level_at_valence_band_top_eV": {"0": 0.62, "-1": 0.85}, "formation_energy_with_fermi_level_in_mid_gap_eV": -0.53, "growth_for_these_energies": {"favours_the_defect": "most", "chemical_potentials_from_elements_at_0_K_eV": {"Cu": -0.67}, "in_equilibrium_with": ["elemental S", "solid CuAl₅S₈ from the Materials Project"]}, "opposite_growth": {"chemical_potentials_from_elements_at_0_K_eV": {"Cu": 0.0}, "in_equilibrium_with": ["elemental Cu"], "adds_to_formation_energy_eV": 0.67}}, "structure": {"cell": {"a": 3.709, "c": 5.326}, "sites": [["Cu", "1a", 0, 0, 0], ["Al", "1c", 0.5, 0.5, 0.5], ["S", "2g", 0, 0.5, 0.2529]], "relaxed_in": "r²SCAN", "starting_structure": "a calculated one from the Open Quantum Materials Database"}, "ground_state": {"method": "r²SCAN", "program": "our DFT code", "energy_above_hull_meV_per_atom": 13, "magnetic_order": "none"}, "notes_on_the_results": {"notes": ["Aligned by the mean electrostatic potential, HSE06's valence-band top lies 0.79 eV below r²SCAN's, and its conduction-band bottom level with r²SCAN's, whose gap is 1.97 eV with the supercell's settings. Unless it is said below, a deep level stays put while those edges move, so its depth changes by that edge's shift.", "The level (0/−1) is shallow: no deeper state of its hole was found by a search that began in PBEsol, and a hydrogen-like model with a calculated band mass of 1.1 free-electron masses binds it by roughly 0.23 eV.", "At a charge of −1, its 4 nearest S (at first 2.29 Å away) move about 0.05 Å inwards.", "With the Fermi level less than 1.91 eV below the conduction-band bottom its energy is below zero, so it would form until it had pushed the Fermi level back.", "HSE06 often makes so wide a gap too narrow, by a few tenths of an eV or, in the widest, by over 2 eV, so levels may lie further from one edge or both than is given, and one just inside the true gap may be missed. The edges' error also passes into the formation energies of charged states, and of those with a shallow or localised carrier.", "The remaining notes are on the crystal's structure and ground state.", "The crystal lies 13 meV per atom above another structure of this formula, a measured one (COD 9009930) in space group I-42d."], "on_the_method": {"known_error": "This sort of defect wasn't checked systematically, but donors' levels deeper than 0.1 eV were 0.4 eV from measured ones on average, and anion vacancies' 0.6 eV; formation energies were 0.5 eV off for Schottky and Frenkel pairs, nearly all in halides, and a like calculation of neutral oxygen vacancies was 0.8 eV off."}}, "run_times": {"this_property": ["Our DFT code, r²SCAN single point (4 atoms, 108 k-points): 5 s on 4 vCPUs (AMD EPYC).", "Our DFT code, HSE06 single point with band energies (4 atoms, 108 k-points, bands at 1 k-point): 11 s on 16 vCPUs (AMD EPYC).", "Our DFT code, r²SCAN single point with band energies (4 atoms, 256 k-points, bands at 4 k-points): 6 s on 4 vCPUs (AMD EPYC).", "Our DFT code, r²SCAN DFPT Γ-point phonons, permittivity and Born charges with their ground state (4 atoms, 192 k-points, further k-points of its own for the field's response): 41 s on 4 vCPUs (AMD EPYC).", "pydefect, finite-size charge corrections, 8 runs: 2 s each on 4 vCPUs, summing to 16 s.", "Its runs, timed or not, include those on the perfect crystal, and any on an element, but not those behind its hull of competing phases."]}}